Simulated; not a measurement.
{"formula": "Ni2SnP", "space_group": "Pnma", "property": "relaxed structure and formation energy", "method": {"name": "r²SCAN", "program": "dft", "known_error": "On compounds other than oxides and halides in our tests, it missed measured formation enthalpies by 0.06 eV per atom and volumes by 1.6% on average. Its competing phases and elements may have used any of our builds. Put on one zero, their energies agreed within 0.13 meV per atom in nine of ten, but about one magnetic run in fifty ended in another state."}, "notes": ["A learned potential took the relaxation's first steps, and DFT finished it. No distortion of lower symmetry was looked for, except any that an order of spins or orbitals brings, so the crystal may be unstable against one.", "The values with spin–orbit coupling rest on a further run, with no atom moved. All the others leave it out.", "The hull is built from a list of measured and predicted phases of these elements, in the same method. Most of those were relaxed by a learned potential and then loosely by DFT, which in a few left the potential's cell as it was.", "In our tests the cohesive energies of 22 transition metals missed by 0.4 eV per atom on average, and a compound carries its elements' errors in proportion.", "The states at the Fermi level are averaged over about 0.1 eV.", "A label such as Ni1 counts that element's sites, in the structure's order.", "Our list of phases has no other structure of this formula, so none was compared.", "r²SCAN puts grey tin, the reference for Sn, about 0.1 eV per atom too far below white tin, the metal (against the real difference in Mehl et al., arXiv:2010.07168). So a metal's formation energy can be about 0.1 eV too high for each Sn atom, as our fit to measured intermetallics also finds, with a wide scatter. That changes its energy above the hull only where elemental Sn is a competing phase."], "values": {"formation_energy_eV_per_atom": -0.395, "energy_above_hull_meV_per_atom": 0, "cohesive_energy_eV_per_atom": 4.38, "band_gap_eV": 0.0, "states_at_fermi_level_per_eV_per_atom": 0.3, "unenhanced_sommerfeld_coefficient_mJ_per_K2_per_mol_of_atoms": 0.71, "density_g_per_cm3": 7.65, "volume_Å3_per_atom": 14.5, "magnetic_order": "none", "formation_energy_with_spin_orbit_eV_per_atom": -0.393, "band_gap_with_spin_orbit_eV": 0.0, "states_at_fermi_level_with_spin_orbit_per_eV_per_atom": 0.3, "dimensions_of_bonding": 3, "is_polar": false, "nearest_neighbours_Å": {"Ni–P": 2.18, "Ni–Sn": 2.57}, "neighbours": {"Ni1": "3 P (1 at 2.18 and 2 at 2.30 Å), 4 Ni (1 at 2.49, 1 at 2.63 and 2 at 2.72 Å) and 3 Sn (2 at 2.67 and 1 at 3.10 Å)", "Ni2": "3 P (2 at 2.27 and 1 at 2.28 Å), 2 Ni at 2.49 and 2.63 Å and 3 Sn (1 at 2.57 and 2 at 2.59 Å)", "Sn": "6 Ni (5 at 2.57 to 2.67 and 1 at 3.10 Å) and 4 Sn at 3.29 Å", "P": "6 Ni at 2.18 to 2.30 Å"}, "lowest_mixture_of_other_formulas": [{"formula": "Ni2P", "space_group": "Fm-3m", "share_of_atoms": 0.75, "formation_energy_eV_per_atom": -0.524, "structure_is_from": "Alexandria"}, {"formula": "Sn", "share_of_atoms": 0.25}], "energy_above_that_mixture_meV_per_atom": -2}, "structure": {"cell": {"a": 12.931, "b": 3.555, "c": 5.046}, "sites": [["Ni", "4c", 0.0795, 0.25, 0.014], ["Ni", "4c", 0.1133, 0.25, 0.5004], ["Sn", "4c", 0.2941, 0.25, 0.2892], ["P", "4c", 0.4577, 0.25, 0.7862]], "relaxed_in": "r²SCAN", "before_relaxation": {"source": "a calculated one from the Materials Project", "space_group": "Pnma", "cell": {"a": 13.058, "b": 3.537, "c": 5.032}, "sites": [["Ni", "4c", 0.0772, 0.25, 0.0154], ["Ni", "4c", 0.1141, 0.25, 0.5021], ["Sn", "4c", 0.2953, 0.25, 0.2987], ["P", "4c", 0.4583, 0.25, 0.7894]]}}, "notes_on_the_results": {"notes": ["Through its 3 P, each Ni shares edges with 3 Ni, and corners with 9 Ni (Ni–P–Ni 72 to 144°). That count leaves out Sn.", "The formation energy is relative to ferromagnetic fcc Ni, grey Sn and black P (measured enthalpies usually start from red P or else from white P, which lies higher).", "The Ni₂P in the mixture lies 33 meV per atom below a measured form, which is in space group P-62m (COD 1537576).", "The relaxed crystal is itself among the listed phases, one from the Materials Project, and the Materials Project or the COD lists a sample in its space group.", "No lower state came from starting with parallel spins."]}, "run_times": {"relaxation_and_ground_state": ["r²SCAN single point, 2 runs (16 atoms): 14 s (140 k-points, light settings) and 20 s (40 k-points, spin-polarised) on 4 vCPUs (AMD EPYC).", "r²SCAN single point, 3 runs (16 atoms): from 10 s to 11 s (both of those: 140 k-points, spin-polarised, light settings) on 16 vCPUs (AMD EPYC), summing to 31 s.", "r²SCAN relaxation (16 atoms, 160 k-points, 6 steps): 13 s on 16 vCPUs (AMD EPYC).", "r²SCAN single point with band energies (16 atoms, 192 k-points, bands at 202 k-points): 13 s on 16 vCPUs (AMD EPYC).", "r²SCAN single point with density of states (16 atoms, 96 k-points, 768-point k-mesh for the density of states): 14 s on 16 vCPUs (AMD EPYC).", "r²SCAN+SOC single point with density of states (16 atoms, 96 k-points, 768-point k-mesh for the density of states): 62 s on 16 vCPUs (AMD EPYC).", "Together these used 38 vCPU-minutes."]}}